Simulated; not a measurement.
{"formula": "Ba4SiSb4", "space_group": "P4_2/nmc", "property": "band gap", "method": {"name": "HSE06, without phonons or spin–orbit coupling, but for the values that name the coupling", "program": "dft", "known_error": "In our tests on 27 semiconductors to which it gave under 1 eV, HSE06 missed the measured gap by 0.2 eV on average."}, "notes": ["HSE06's band edges were sought on its k-mesh, at points where the ground state's bands lie at or near their edges, and where its own levels pointed to a narrower gap. So a place that symmetry doesn't fix is usually taken from those bands, and is only rough.", "The change that spin–orbit coupling makes to the gap is from HSE06 made self-consistent with it.", "In our tests on 16 gaps under 4 eV, HSE06 with the coupling was 0.2 eV narrower than measured on average, and it can be 1 eV narrower in an ionic crystal.", "Coordinates of k are in the reciprocal axes of the conventional cell.", "The remaining notes are on the crystal's structure and ground state.", "The ground state's two gaps alone don't show whether spin–orbit coupling has inverted the bands."], "values": {"band_gap_eV": 0.5, "gap_type": "indirect", "valence_top_at": "Γ", "conduction_bottom_at": "near k = (0, 0, 0.2)", "least_direct_gap_eV": 0.54, "least_direct_gap_at": "near k = (0, 0, 0.13)", "band_gap_with_spin_orbit_eV": 0.35, "least_direct_gap_with_spin_orbit_eV": 0.39}, "structure": {"origin_choice": 2, "cell": {"a": 9.898, "c": 7.165}, "sites": [["Ba", "8g", 0.25, 0.015, 0.5585], ["Si", "2a", 0.75, 0.25, 0.75], ["Sb", "8g", 0.25, 0.5254, 0.051]], "relaxed_in": "r²SCAN+rVV10", "starting_structure": "a calculated one from the Alexandria database"}, "ground_state": {"method": "r²SCAN+rVV10", "program": "dft", "energy_above_hull_meV_per_atom": 33, "band_gap_eV": 0.23, "band_gap_with_spin_orbit_eV": 0.12, "magnetic_order": "none"}, "notes_on_the_results": {"notes": ["At their nearest, the two edges' k-points lie 0.18 Å⁻¹ apart."]}, "run_times": {"this_property": ["HSE06 single point with band energies, 6 runs (18 atoms): from 32 s (3×3×3 k-mesh, bands at 6 k-points) to 2.6 min (36 k-points, bands at 9 k-points) on 32 vCPUs (Intel Xeon), summing to 5.9 min.", "HSE06 single point with band energies, 3 runs (18 atoms, 8 k-points): from 13 s (bands at 4 k-points) to 34 s (bands at 6 k-points) on 16 vCPUs, summing to 66 s.", "HSE06+SOC single point with band energies, 3 runs (18 atoms, 3×3×3 k-mesh): from 2.1 min (bands at 2 k-points) to 8.8 min (bands at 8 k-points) on 32 vCPUs, summing to 18 min.", "Together these used 13 vCPU-hours."]}}